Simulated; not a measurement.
{"formula": "SrSc2O4", "space_group": "Pnma", "property": "point defect", "of": {"defect": "O vacancy", "site": ["O", "4c", 0.0745, 0.25, 0.5737]}, "method": {"name": "r²SCAN supercell at one k-point, searched from several starting structures in PBEsol, corrected for its size, and set against HSE06's band edges", "program": "VASP 6.6.1, with our DFT code for the band edges and the permittivity, and pydefect 0.10.1 for the correction", "known_error": "Seven anion vacancies' levels were 0.6 eV from measured ones on average; formation energies were 0.5 eV off for Schottky and Frenkel pairs, nearly all in halides, and a like calculation of neutral oxygen vacancies was 0.8 eV off."}, "notes": ["The remaining notes are on the crystal's structure and ground state.", "The gap in r²SCAN is typically 20 to 30% too narrow, by our tests."], "caution": "Some of these results are doubtful; see the notes after them.", "values": {"host_band_gap_eV": 5.15, "stable_charges": [2, 1, 0], "further_charges_may_be_stable": true, "transition_levels": [{"charges": "+2/+1", "above_valence_band_eV": 3.06, "below_conduction_band_eV": 2.09}, {"charges": "+1/0", "above_valence_band_eV": 4.07, "below_conduction_band_eV": 1.08}], "formation_energy_with_fermi_level_at_valence_band_top_eV": {"+2": -6.33, "+1": -3.26, "0": 0.81}, "formation_energy_with_fermi_level_in_mid_gap_eV": -1.17, "growth_for_these_energies": {"favours_the_defect": "most", "chemical_potentials_from_elements_at_0_K_eV": {"O": -6.24}, "in_equilibrium_with": ["elemental Sr", "solid Sc₂O₃ from the Materials Project"]}, "opposite_growth": {"chemical_potentials_from_elements_at_0_K_eV": {"O": -1.1}, "in_equilibrium_with": ["O₂ gas at 1000 K and 1 bar"], "adds_to_formation_energy_eV": 5.14}, "unpaired_electrons": {"+2": 0, "+1": 1, "0": 0}, "capture_of_a_carrier": {"charge_before": 1, "captures": "hole", "zero_phonon_line_eV": 3.06, "relaxation_energy_eV": 0.98, "mean_phonon_energy_meV": 56, "huang_rhys_factor": 17.3, "classical_barrier_to_nonradiative_capture_eV": 1.12, "emission_peak_if_radiative_eV": 2.09, "emission_width_at_300_K_eV": 0.62}}, "structure": {"cell": {"a": 9.696, "b": 3.186, "c": 11.295}, "sites": [["Sr", "4c", 0.2447, 0.25, 0.1537], ["Sc", "4c", 0.0697, 0.25, 0.39], ["Sc", "4c", 0.0787, 0.25, 0.8939], ["O", "4c", 0.0745, 0.25, 0.5737], ["O", "4c", 0.2925, 0.25, 0.8403], ["O", "4c", 0.3835, 0.25, 0.5205], ["O", "4c", 0.4782, 0.25, 0.2834]], "relaxed_in": "r²SCAN", "starting_structure": "a calculated one from the Alexandria database"}, "ground_state": {"method": "r²SCAN", "program": "our DFT code", "energy_above_hull_meV_per_atom": 0, "magnetic_order": "none"}, "notes_on_the_results": {"notes": ["Charges from +2 to 0 were calculated, in a supercell of 84 atoms whose images lie 9.6 Å apart. There, at one mean-value k-point, away from Γ, VASP relaxed eight defect structures with PBEsol, and then, with r²SCAN, the best at each charge that the defect held. A relaxation stops, often at its first step in the second functional, once it is predicted to gain under 4 meV more in the first or 8 meV in the second, and that gain is counted. One that runs out of steps may have up to 50 meV left. The size correction (after Kumagai and Oba) uses a static permittivity of 16 to 21 by axis. Of three sites it is on the one that is lowest at a charge of +2, by 0.04 and 0.79 eV in PBEsol. Its other charges were started only there, and on another site its levels may differ. Of the four sites that O has, only three were calculated.", "Aligned by the mean electrostatic potential, HSE06's valence-band top lies 0.71 eV below r²SCAN's, and its conduction-band bottom 0.43 eV above r²SCAN's, whose gap is 4.01 eV with the supercell's settings. Unless it is said below, a deep level stays put while those edges move, so its depth changes by that edge's shift.", "At a charge of +2, its 3 nearest Sc (at first 2.08 to 2.16 Å away) move about 0.2 Å outwards. At a charge of +1, with one unpaired electron and 59% of the atoms' spin on three Sc, its 3 nearest Sc (at first 2.08 to 2.16 Å away) move about 0.1 Å outwards. At a charge of 0, its 3 nearest Sc (at first 2.08 to 2.16 Å away) move about 0.05 Å outwards.", "At a charge of +1 the defect can capture a hole from the valence-band top, which frees 3.06 eV. The atoms then move, by 1.9 amu^½ Å in mass-weighted distance, and give 0.98 eV to phonons, so the emission peaks at 2.09 eV. Of that relaxation, 0.32 eV is the correction for the cell's size, mostly for the ions' polarisation beyond it. The motion and its forces are only those within the cell. By the forces that set off that motion, the phonons' mean energy is 56 meV, and so the Huang–Rhys factor is 17. That makes the band 0.55 eV wide at half its height in the cold, and 0.62 eV at 300 K. The two states' parabolas cross 1.1 eV up, which is the classical barrier to capture without light. Any error in HSE06's gap passes into these energies. Stiff modes rule the phonons' mean energy, so the Huang–Rhys factor is a lower bound. The hole is taken from its band's edge, though by this method it first traps itself in this crystal, by 0.41 eV, which would lower the zero-phonon line by as much. In our tests in GaN, this method's emission peaks were 0.15 to 0.9 eV too low.", "No run was made at a negative charge, since the search stops where PBEsol shows no level of the defect's own for more electrons, so such a state isn't ruled out.", "O₂ is taken as no richer than at 1000 K and 1 bar, and all else is at 0 K. With the Fermi level less than 3.26 eV above the valence-band top its energy is below zero, so it would form until it had pushed the Fermi level back.", "HSE06 often makes so wide a gap too narrow, by a few tenths of an eV or, in the widest, by over 2 eV, so levels may lie further from one edge or both than is given, and one just inside the true gap may be missed. The edges' error also passes into the formation energies of charged states, and of those with a shallow or localised carrier.", "The remaining notes are on the crystal's structure and ground state.", "Only estimates put some other structures of this formula higher, so one may still be lower. They rest partly on a stored DFT result in ABINIT's r²SCAN, shifted by a fit to the scale of our DFT code's r²SCAN, and partly on a structure that a learned potential relaxed, and DFT didn't."]}, "run_times": {"this_property": ["Our DFT code, r²SCAN single point (28 atoms, 24 k-points): 12 s on 4 vCPUs (AMD EPYC).", "Our DFT code, HSE06 single point with band energies (28 atoms, 24 k-points, bands at 1 k-point): 1.9 min on 16 vCPUs (AMD EPYC).", "Our DFT code, r²SCAN single point with band energies (28 atoms, 81 k-points, bands at 4 k-points): 7 s on 16 vCPUs (AMD EPYC).", "Our DFT code, r²SCAN DFPT Γ-point phonons, permittivity and Born charges with their ground state (28 atoms, 24 k-points, further k-points of its own for the field's response): 60 s on 16 vCPUs (AMD EPYC).", "pydefect, finite-size charge corrections, 10 runs: 2 to 3 s each on 4 vCPUs (AMD EPYC), summing to 29 s.", "Its runs, timed or not, include those on the perfect crystal, and any on an element, but not those behind its hull of competing phases."]}}